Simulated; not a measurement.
{"property": "binding energies and charge levels of a defect pair", "host": "wurtzite AlN", "formula": "AlN", "space_group": "P6_3mc", "defect": "Be on a site of Al next to C on a site of N", "symbol": "Be_Al–C_N", "method": "The defects' values and the gaps are calculated by DFT, and not measured. The main ones are the hybrid HSE06's, with PBE0's and r²SCAN's beside them where those were obtained. The program is the DFT code, a plane-wave PAW code, at 420 eV, with one mean-value k-point in each supercell. In every functional the cell is held at r²SCAN's lattice, and the host's sites and the distances between them are r²SCAN's. At each charge r²SCAN relaxed many starts in the small cell (sites, bonds made or broken, spins and random moves), and the best of those in the main cell. HSE06 then relaxed the best few at the charges that might be stable, with further starts where a carrier might settle on one atom. PBE0, whose gap is wider, relaxed HSE06's lowest states again. Charged cells have Kumagai and Oba's correction (Phys. Rev. B 89, 195205), by our own code, with the static permittivity. Band edges are the perfect crystal's in the same functional, a hybrid's from a coarse mesh plus r²SCAN's change to a fine one, and they aren't shifted to the measured gap. As a check of the size, r²SCAN's lowest structures were relaxed again in the large cell. There is no spin–orbit coupling, dispersion term or vibrational energy. Each run's spin is collinear and fixed. Open shells with no net spin were tried only on dangling bonds in a covalent crystal, or where some moments had turned over by themselves. Holes on separate anions were mostly tried only with parallel spins, so their net spin is undecided.", "known_error": "Against 60 measured levels of pairs, most of them in Si and none a deep one in an oxide, this method's HSE06 missed by 0.09 eV on average and by at most 0.42, so close levels or spins may be in the wrong order, and 14 of the 60 came out metastable or at or beyond a band's edge. Against 18 measured binding energies HSE06 missed by 0.21 eV on average and by at most 0.74, nearly always binding too strongly. Other functionals' values weren't checked against measurements. Levels in wide-gap oxides and nitrides are probably less sure, since they move with the share of exact exchange. The large cell moved about 95% of r²SCAN's levels and bindings by 0.09 eV or less, though it tends to move a layered host's further. Searching 61 defects again, with three times the random moves, found a lower state in HSE06 for 5 of them, by 0.2 to 0.5 eV, and at 7 of 183 stable charges.", "definitions": "The two parts are nearest neighbours of their kinds of site, and an interstitial lies beside its partner or on an atom beside it. A binding energy is the separate parts' energy less the pair's, so it's positive where they attract. At a fixed charge the parts share it in the cheapest way that their counted states allow, which may leave a hole (h⁺) or an electron (e⁻) to the crystal. At a given Fermi level each has its own stable charge, and electrons come and go at that level. A neutral defect is the lowest of its neutral state and its charged ones with their carriers given to the crystal, at the band's edge or self-trapped. Each charge has the lowest sites, shape and spin that were found for it, so a level may join states on unlike sites. Levels are thermodynamic. Stable charges, structures and unlabelled values are HSE06's. A level at or just beyond an edge is of a localised state, and may lie inside the real gap, above all where HSE06's is too narrow. Another functional's values are for the same charges, from its own valence band, and may lie outside its own gap. They're left out where no such state was obtained in it, or its lowest isn't counted. A state isn't counted if a carrier has over 30% of its weight spread on the far half of the atoms, so shallow, hydrogen-like levels are missing, and such a donor or acceptor shows as charged across the gap. Nor is one in which the host breaks down at an extreme charge, by joining its anions with more holes than the parts bring or by further atoms leaving their sites, though most that have a milder charge's shape do count, as do most pairs with v_O at +2. Such states weren't searched in full. A state's energy is its cell's less the perfect cell's, with its electrons exchanged at the valence band's top and no reservoir for its atoms. Its nearest atoms are in Å from its middle. An atom's moment is the spin in its share of the cell, which can be a neighbour's dangling bond's. A small v is a vacancy.", "notes_with_values_in_HSE06_unless_they_name_another_method": ["Some of these results are doubtful; see the notes after them."], "band_gap_eV": {"HSE06": 5.6, "PBE0": 6.32, "r2SCAN": 4.88}, "binding_energies": {"at_fixed_charge": [{"reaction": "Be_Al(0) + C_N(+5) + h⁺ → Be_Al–C_N(+6)", "binding_eV": {"HSE06": 3.96}}, {"reaction": "Be_Al(0) + C_N(+4) → Be_Al–C_N(+4)", "binding_eV": {"HSE06": 3.84, "PBE0": 3.83, "r2SCAN": 3.57, "r2SCAN_in_the_large_cell": 3.58}}, {"reaction": "Be_Al(0) + C_N(0) → Be_Al–C_N(0)", "binding_eV": {"HSE06": 1.14, "PBE0": 1.14, "r2SCAN": 1.02, "r2SCAN_in_the_large_cell": 1.03}}, {"reaction": "Be_Al(-1) + C_N(0) → Be_Al–C_N(-1)", "binding_eV": {"HSE06": 0.39, "PBE0": 0.4, "r2SCAN": 0.36, "r2SCAN_in_the_large_cell": 0.36}}, {"reaction": "Be_Al(-1) + C_N(-1) → Be_Al–C_N(-2)", "binding_eV": {"HSE06": -0.82, "PBE0": -0.82, "r2SCAN": -0.82, "r2SCAN_in_the_large_cell": -0.81}}], "by_fermi_level_in_HSE06": [{"fermi_level": "the valence band's top", "reaction": "Be_Al(0) + C_N(+5) → Be_Al–C_N(+6) + e⁻", "binding_eV": {"HSE06": 3.96}}, {"fermi_level": "mid-gap", "reaction": "Be_Al(-1) + C_N(-1) → Be_Al–C_N(-1) + e⁻", "binding_eV": {"HSE06": -0.72}}, {"fermi_level": "the conduction band's bottom", "reaction": "Be_Al(-1) + C_N(-1) → Be_Al–C_N(-2)", "binding_eV": {"HSE06": -0.82}}], "between_neutral_defects_in_HSE06": {"binding_eV": {"HSE06": 1.14}, "with_their_carriers_in_the_crystal": []}, "further_apart_in_r2SCAN": {"charge": -2, "about": "Some pairings beyond nearest neighbours, on the nearest pair's kinds of site, each relaxed once at its spin, with no search. A negative energy means that it's bound more strongly.", "pairings": [{"sites_apart_Å": 3.08, "energy_above_the_nearest_pair_eV": {"r2SCAN": -0.16}}, {"sites_apart_Å": 3.64, "energy_above_the_nearest_pair_eV": {"r2SCAN": -0.36}}, {"sites_apart_Å": 4.37, "energy_above_the_nearest_pair_eV": {"r2SCAN": -0.45}}, {"sites_apart_Å": 4.37, "energy_above_the_nearest_pair_eV": {"r2SCAN": -0.43}}]}}, "stable_charges_in_HSE06": [6, 4, 0, -1, -2], "charge_transition_levels": [{"transition": "(+6/+4)", "above_valence_band_eV": {"HSE06": 0.12, "PBE0": 0.5}, "below_conduction_band_in_HSE06_eV": 5.48}, {"transition": "(+4/0)", "above_valence_band_eV": {"HSE06": 1.05, "PBE0": 1.42, "r2SCAN": 0.37, "r2SCAN_in_the_large_cell": 0.35}, "below_conduction_band_in_HSE06_eV": 4.55}, {"transition": "(0/-1)", "above_valence_band_eV": {"HSE06": 1.76, "PBE0": 2.13, "r2SCAN": 1.18, "r2SCAN_in_the_large_cell": 1.18}, "below_conduction_band_in_HSE06_eV": 3.83}, {"transition": "(-1/-2)", "above_valence_band_eV": {"HSE06": 2.9, "PBE0": 3.28, "r2SCAN": 2.41, "r2SCAN_in_the_large_cell": 2.4}, "below_conduction_band_in_HSE06_eV": 2.7}], "levels_of_metastable_charges_between": [{"transition": "(+6/+5)", "above_valence_band_eV": {"HSE06": 0.52}, "below_conduction_band_in_HSE06_eV": 5.08}, {"transition": "(+4/+3)", "above_valence_band_eV": {"HSE06": 1.1, "PBE0": 1.48, "r2SCAN": 0.3, "r2SCAN_in_the_large_cell": 0.18}, "below_conduction_band_in_HSE06_eV": 4.5}, {"transition": "(+3/+2)", "above_valence_band_eV": {"HSE06": 1.06, "PBE0": 1.43, "r2SCAN": 0.43, "r2SCAN_in_the_large_cell": 0.46}, "below_conduction_band_in_HSE06_eV": 4.54}, {"transition": "(+2/+1)", "above_valence_band_eV": {"HSE06": 1.22, "r2SCAN": 0.69}, "below_conduction_band_in_HSE06_eV": 4.38}, {"transition": "(+1/0)", "above_valence_band_eV": {"HSE06": 0.82, "r2SCAN": 0.08}, "below_conduction_band_in_HSE06_eV": 4.78}], "parts_alone": {"Be_Al": {"stable_charges_in_HSE06": [0, -1], "charge_transition_levels": [{"transition": "(0/-1)", "above_valence_band_eV": {"HSE06": 1.01, "PBE0": 1.39, "r2SCAN": 0.52, "r2SCAN_in_the_large_cell": 0.52}, "below_conduction_band_in_HSE06_eV": 4.58}]}, "C_N": {"stable_charges_in_HSE06": [5, 4, 1, 0, -1], "charge_transition_levels": [{"transition": "(+5/+4)", "above_valence_band_eV": {"HSE06": 0.11, "PBE0": 0.48, "r2SCAN": -0.63, "r2SCAN_in_the_large_cell": -0.66}, "below_conduction_band_in_HSE06_eV": 5.49}, {"transition": "(+4/+1)", "above_valence_band_eV": {"HSE06": 0.26, "PBE0": 0.64, "r2SCAN": -0.43, "r2SCAN_in_the_large_cell": -0.46}, "below_conduction_band_in_HSE06_eV": 5.33}, {"transition": "(+1/0)", "above_valence_band_eV": {"HSE06": 0.71, "PBE0": 1.08, "r2SCAN": 0.24, "r2SCAN_in_the_large_cell": 0.24}, "below_conduction_band_in_HSE06_eV": 4.89}, {"transition": "(0/-1)", "above_valence_band_eV": {"HSE06": 1.69, "PBE0": 2.06, "r2SCAN": 1.22, "r2SCAN_in_the_large_cell": 1.22}, "below_conduction_band_in_HSE06_eV": 3.91}], "levels_of_metastable_charges_between": [{"transition": "(+4/+3)", "above_valence_band_eV": {"HSE06": 0.43, "PBE0": 0.81, "r2SCAN": -0.13, "r2SCAN_in_the_large_cell": -0.15}, "below_conduction_band_in_HSE06_eV": 5.16}, {"transition": "(+3/+2)", "above_valence_band_eV": {"HSE06": 0.47, "PBE0": 0.85, "r2SCAN": -0.67, "r2SCAN_in_the_large_cell": -0.75}, "below_conduction_band_in_HSE06_eV": 5.12}]}}, "states": [{"method": "HSE06", "charge": 6, "stable_for_fermi_levels_eV": [0.0, 0.12], "net_spin_μB": 0, "structure": "One Be lies between the sites, with 3 N at 1.59 to 1.71 Å and 1 Al at 2.21 Å. One C lies between the sites, with 2 N at 1.22 to 1.23 Å. A 4-fold site of Al is empty, 1.27 Å from the Be and 1.02 Å from the C. A 4-fold site of N is empty, 2.26 Å from the Be and 2.54 Å from the C. The two empty sites are 1.89 Å apart. Those two atoms are 2.14 Å apart. Of the host's other atoms, these have drawn together: Al–N from 3.08 to 2.13 Å, Al–N from 3.08 to 2.20 Å and Al–N from 3.08 to 2.17 Å. Of the host's other atoms, these have drawn apart: Al–N from 1.90 to 3.12 Å and Al–N from 1.90 to 2.82 Å.", "energy_eV": {"HSE06": 580.932}, "of_which_Kumagai_Oba_correction_eV": 5.828, "nearest_atoms": ["Be 0.25 -0.67 -0.96", "C -0.46 -0.55 1.05", "N 0.04 -0.28 2.14", "N -1.12 -0.84 0.06", "N 1.66 -1.19 -0.46", "N 0.12 -0.32 -2.53", "Al 1.82 -1.26 -2.39", "Al 2.00 2.58 0.36", "Al -1.81 2.63 0.38", "Al -1.71 -1.33 2.94", "Al 0.11 1.47 -2.99", "Al -1.43 -1.19 -3.03", "Al 0.16 -0.32 -5.36"], "next_state_found": {"method": "HSE06", "higher_by_eV": {"HSE06": 0.42}, "net_spin_μB": 0, "structure": "One Be lies between the sites, with 3 N at 1.59 to 1.71 Å and 1 Al at 2.20 Å. One C lies between the sites, with 2 N at 1.22 to 1.23 Å. A 4-fold site of N is empty, 2.27 Å from the Be and 2.55 Å from the C. A 4-fold site of Al is empty, 1.27 Å from the Be and 1.02 Å from the C. The two empty sites are 1.89 Å apart. Those two atoms are 2.13 Å apart. Of the host's other atoms, these have drawn together: Al–N from 3.08 to 2.16 Å, Al–N from 3.08 to 2.21 Å and Al–N from 3.08 to 2.13 Å. Of the host's other atoms, these have drawn apart: Al–N from 1.90 to 2.82 Å and Al–N from 1.90 to 3.12 Å."}}, {"method": "HSE06", "charge": 5, "stable_for_fermi_levels_eV": null, "net_spin_μB": 1, "structure": "One Be lies between the sites, with 3 N at 1.60 to 1.75 Å and 1 Al at 2.23 Å. One C lies between the sites, with 2 N at 1.22 to 1.23 Å. A 4-fold site of Al is empty, 1.22 Å from the Be and 1.02 Å from the C. A 4-fold site of N is empty, 2.16 Å from the Be and 2.55 Å from the C. The two empty sites are 1.89 Å apart. Those two atoms are 2.10 Å apart. Of the host's other atoms, these have drawn together: Al–N from 3.08 to 2.14 Å and Al–N from 3.08 to 2.29 Å. Of the host's other atoms, these have drawn apart: Al–N from 1.90 to 3.10 Å and Al–N from 1.90 to 2.76 Å. Its largest moments, in μB, are 0.26 on Al and 0.25 on Al.", "energy_eV": {"HSE06": 581.454}, "of_which_Kumagai_Oba_correction_eV": 4.128}, {"method": "HSE06", "charge": 4, "stable_for_fermi_levels_eV": [0.12, 1.05], "net_spin_μB": 0, "structure": "One Be lies 0.56 Å from a 4-fold site of Al, with 2 N at 1.60 to 1.65 Å and 1 C at 1.74 Å. One C lies between the sites, with 2 N at 1.36 to 1.41 Å, 1 Be at 1.74 Å and 1 Al at 2.27 Å. A 4-fold site of N is empty, 2.15 Å from the Be and 1.93 Å from the C. Those two atoms are 1.74 Å apart. Of the host's other atoms, these have drawn together: Al–N from 3.08 to 2.15 Å and Al–N from 3.08 to 2.14 Å. Of the host's other atoms, these have drawn apart: Al–N from 1.90 to 3.24 Å.", "energy_eV": {"HSE06": 581.167}, "of_which_Kumagai_Oba_correction_eV": 2.653, "nearest_atoms": ["Be 0.82 -0.08 0.78", "C 0.22 0.73 -0.64", "N 0.45 2.04 -0.37", "N 0.38 0.38 -2.00", "N 0.55 0.19 2.34", "N 2.12 -0.70 -0.02", "Al -2.86 0.44 0.55", "Al 0.52 2.27 -2.29", "Al -1.02 -2.82 0.57", "Al 2.10 -0.66 2.98", "Al -1.04 -0.63 -2.76", "Al 0.55 0.28 -5.23"], "next_state_found": {"method": "HSE06", "higher_by_eV": {"HSE06": 0.09}, "net_spin_μB": 0, "structure": "One Be lies between the sites, with 2 N at 1.60 to 1.75 Å, 1 C at 1.71 Å and 2 Al at 2.25 to 2.58 Å. One C lies 0.58 Å from a 4-fold site of Al, with 2 N at 1.35 to 1.41 Å and 1 Be at 1.71 Å. A 4-fold site of N is empty, 1.90 Å from the Be and 2.06 Å from the C. Those two atoms are 1.71 Å apart. Of the host's other atoms, these have drawn together: Al–N from 3.08 to 2.15 Å."}}, {"method": "HSE06", "charge": 3, "stable_for_fermi_levels_eV": null, "net_spin_μB": 1, "structure": "One Be lies 0.77 Å from a 4-fold site of Al, with 2 N at 1.62 Å, 1 C at 1.72 Å and 2 Al at 2.56 to 2.57 Å. One C lies 0.95 Å from a 4-fold site of Al, with 1 N at 1.27 Å, 1 Be at 1.72 Å and 1 Al at 2.36 Å. A 4-fold site of N is empty, 2.26 Å from the Be and 1.75 Å from the C. Those two atoms are 1.72 Å apart. Of the host's other atoms, these have drawn together: Al–N from 3.08 to 2.21 Å. Its largest moments, in μB, are 0.44 on C and 0.14 on N.", "energy_eV": {"HSE06": 582.266}, "of_which_Kumagai_Oba_correction_eV": 1.592}, {"method": "HSE06", "charge": 2, "stable_for_fermi_levels_eV": null, "net_spin_μB": 0, "structure": "One Be lies 0.58 Å from a 4-fold site of Al, with 1 C at 1.65 Å and 2 N at 1.65 to 1.66 Å. One C lies 0.83 Å from a 4-fold site of N, with 1 N at 1.19 Å and 1 Be at 1.65 Å. A 4-fold site of N is empty, 2.05 Å from the Be and 2.36 Å from the C. Those two atoms are 1.65 Å apart.", "energy_eV": {"HSE06": 583.322}, "of_which_Kumagai_Oba_correction_eV": 0.697}, {"method": "HSE06", "charge": 1, "stable_for_fermi_levels_eV": null, "net_spin_μB": 1, "structure": "One Be lies 0.37 Å from a 4-fold site of Al, with 3 N at 1.67 to 1.71 Å and 1 C at 1.85 Å. One C lies 0.59 Å from a 4-fold site of N, with 1 N at 1.53 Å, 1 Be at 1.85 Å and 3 Al at 1.94 to 2.23 Å. Those two atoms are 1.85 Å apart. Of the host's other atoms, these have drawn apart: Al–N from 1.90 to 3.40 Å. Its largest moments, in μB, are 0.56 on C and 0.12 on N.", "energy_eV": {"HSE06": 584.542}, "of_which_Kumagai_Oba_correction_eV": 0.107}, {"method": "HSE06", "charge": 0, "stable_for_fermi_levels_eV": [1.05, 1.76], "net_spin_μB": 0, "structure": "One C lies on a 4-fold site of N, with 3 Al at 1.94 Å. One Be lies 0.47 Å from a 4-fold site of Al, with 3 N at 1.71 to 1.72 Å. Those two atoms are 2.65 Å apart.", "energy_eV": {"HSE06": 585.364}, "of_which_Kumagai_Oba_correction_eV": 0, "nearest_atoms": ["C 0.00 0.00 1.32", "Be 0.00 0.00 -1.32", "N 1.48 -0.86 -1.43", "N -1.48 -0.86 -1.43", "N 0.00 1.71 -1.43", "Al 1.65 -0.96 1.64", "Al -1.65 -0.96 1.64", "Al 0.00 1.91 1.64", "N 0.00 0.00 -3.93"], "next_state_found": {"method": "HSE06", "higher_by_eV": {"HSE06": 0.17}, "net_spin_μB": 0, "structure": "One Be lies 0.47 Å from a 4-fold site of Al, with 3 N at 1.70 Å. One C lies on a 4-fold site of N, with 3 Al at 1.94 to 1.97 Å. Those two atoms are 2.62 Å apart."}}, {"method": "HSE06", "charge": -1, "stable_for_fermi_levels_eV": [1.76, 2.9], "net_spin_μB": 1, "structure": "One Be lies on a 4-fold site of Al, with 3 N at 1.77 Å and 1 C at 2.20 Å. One C lies on a 4-fold site of N, with 3 Al at 1.90 Å and 1 Be at 2.20 Å. Those two atoms are 2.20 Å apart. Its largest moments, in μB, are 0.64 on C and 0.10 on Be.", "energy_eV": {"HSE06": 587.128}, "of_which_Kumagai_Oba_correction_eV": 0.258, "nearest_atoms": ["Be 0.00 0.00 -1.10", "C 0.00 0.00 1.10", "N -1.50 -0.86 -1.47", "N 1.50 -0.86 -1.47", "N 0.00 1.73 -1.47", "Al 1.59 -0.92 1.58", "Al -1.59 -0.92 1.58", "Al 0.00 1.84 1.59"]}, {"method": "HSE06", "charge": -2, "stable_for_fermi_levels_eV": [2.9, 5.6], "net_spin_μB": 0, "structure": "One Be lies on a 4-fold site of Al, with 1 C at 1.79 Å and 3 N at 1.85 to 1.88 Å. One C lies on a 4-fold site of N, with 1 Be at 1.79 Å and 3 Al at 1.88 to 1.91 Å. Those two atoms are 1.79 Å apart.", "energy_eV": {"HSE06": 590.029}, "of_which_Kumagai_Oba_correction_eV": 0.93, "nearest_atoms": ["Be 0.00 -0.85 0.27", "C 0.00 0.85 -0.27", "N 0.00 -0.89 2.13", "N -1.53 -1.75 -0.33", "N 1.53 -1.76 -0.33", "Al -1.54 1.82 0.23", "Al 1.54 1.82 0.23", "Al 0.00 0.92 -2.18"], "next_state_found": {"method": "HSE06", "higher_by_eV": {"HSE06": 0.08}, "net_spin_μB": 0, "structure": "One Be lies on a 4-fold site of Al, with 1 C at 1.80 Å and 3 N at 1.88 to 1.89 Å. One C lies on a 4-fold site of N, with 1 Be at 1.80 Å and 3 Al at 1.87 Å. Those two atoms are 1.80 Å apart."}}], "search": {"charges_tried": [-4, -3, -2, -1, 0, 1, 2, 3, 4, 5, 6, 7, 8], "r2SCAN_relaxations_in_the_small_cell": 921, "r2SCAN_relaxations_in_the_main_cell": 91, "HSE06_relaxations": 53}, "host_crystal": {"lattice": "relaxed in r²SCAN", "primitive_cell_Å": ["3.1066 0.0000 0.0000", "-1.5533 2.6904 0.0000", "0.0000 0.0000 4.9785"], "atoms_Å": ["Al 0.0000 1.7936 0.0010", "Al 1.5533 0.8968 2.4902", "N 0.0000 1.7936 1.9008", "N 1.5533 0.8968 4.3900"], "static_permittivity_in_r2SCAN_xx_yy_zz": [7.7, 7.7, 9.1], "supercells": {"small": {"atoms": 72, "nearest_image_Å": 9.6}, "main": {"atoms": 160, "nearest_image_Å": 12.4, "matrix": [[-4, 0, 0], [1, -2, 2], [2, 5, 0]], "k_point": [0.188, 0.145, 0.25]}, "large": {"atoms": 320, "nearest_image_Å": 15.9}}}, "notes_on_the_results": {"notes_with_values_in_HSE06_unless_they_name_another_method": ["Be_Al–C_N(+6) is metastable: in r²SCAN the same atoms are 0.70 eV lower as another defect, which isn't counted and wasn't itself searched. There: One Be lies between the sites, with 3 N at 1.58 to 1.66 Å, 1 C at 1.92 Å and 2 Al at 2.54 to 2.55 Å. One C lies 0.70 Å from a 4-fold site of Al, with 3 N at 1.35 to 1.41 Å and 1 Be at 1.92 Å. A 4-fold site of N is empty, 2.42 Å from the Be and 2.52 Å from the C. Those two atoms are 1.92 Å apart. Of the host's other atoms, these have drawn together: Al–N from 3.08 to 2.14 Å, Al–N from 3.08 to 2.07 Å, Al–N from 3.08 to 2.09 Å and Al–N from 3.08 to 2.10 Å. Of the host's other atoms, these have drawn apart: Al–N from 1.90 to 2.76 Å, Al–N from 1.90 to 3.14 Å and Al–N from 1.90 to 3.13 Å.", "Be_Al–C_N(+6) has a charge correction of 5.8 eV, so its energy is less sure.", "Be_Al–C_N(+6) fits a point charge poorly, so its correction may be off by 0.4 eV, by a rough estimate.", "Be_Al–C_N(+4) has a charge correction of 2.7 eV, so its energy is less sure.", "Be_Al–C_N(+4) fits a point charge poorly, so its correction may be off by 0.2 eV, by a rough estimate.", "C_N(+5) has a charge correction of 4.5 eV, so its energy is less sure.", "C_N(+5) fits a point charge poorly, so its correction may be off by 0.3 eV, by a rough estimate.", "C_N(+4) has a charge correction of 2.9 eV, so its energy is less sure.", "C_N(+4) fits a point charge poorly, so its correction may be off by 0.2 eV, by a rough estimate."]}, "run_times": ["search of many r²SCAN relaxations, four at a time, in the small cell, 17 runs (72 atoms): 432 to 1,714 s each on 16 vCPUs (AMD EPYC).", "r²SCAN relaxation, in the main cell, 97 runs: 21 to 265 s each on 8 vCPUs (AMD EPYC, Intel Xeon).", "HSE06 band edges, in the primitive cell (4 atoms): 8 s on 32 vCPUs (AMD EPYC).", "r²SCAN band edges, in the primitive cell, 2 runs (4 atoms): 6 to 10 s each on 32 vCPUs (AMD EPYC).", "HSE06 relaxation, in the main cell, 54 runs: 5 to 28 s each on one H100.", "r²SCAN relaxation, in the large cell: 29 s on 32 vCPUs (AMD EPYC).", "r²SCAN relaxation, in the large cell, 7 runs: 4 to 8 s each on one H100.", "PBE0 relaxation, in the main cell, 8 runs: 4 to 7 s each on one H100.", "PBE0 band edges, in the primitive cell (4 atoms): 9 s on 32 vCPUs (AMD EPYC)."]}